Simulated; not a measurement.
{"material": "amorphous Si₅₇Sr₂₄Al₁₉ oxide", "nominal_atomic_percent": {"Al": 7.13, "O": 62.48, "Si": 21.39, "Sr": 9.01}, "how_its_cells_were_made": "The learned potential PET-MAD-S 1.6 cooled 6 melts of about 100 atoms (starting temperature 3900 to 4300 K) at 86 to 95 K/ps, with its pressure corrected to DFT's, to 45% of their starting temperature, and then to 300 K in a few ps. VASP, in r²SCAN+rVV10 without spin, then relaxed each glass's atoms and volume at 0 K. Springs kept the hot anions from pairing. So fast a quench leaves more disorder than a real glass has, and the composition may really crystallise or unmix.", "cell": "Number 5 of 6. One cell's values scatter about the glass's.", "atoms_in_the_cell": {"Al": 8, "O": 63, "Si": 21, "Sr": 9}, "structure": {"method": "A learned potential's quench, last relaxed in r²SCAN+rVV10 by our DFT code.", "cubic_cell_side_angstrom": 11.319, "positions_angstrom": {"Al": [[10.94, 9.23, 0.92], [2.26, 7.49, 2.49], [2.06, 4.86, 1.0], [10.74, 9.23, 7.28], [10.58, 3.85, 7.45], [4.6, 9.9, 0.14], [7.55, 8.21, 5.21], [8.18, 11.11, 6.67]], "O": [[5.97, 9.45, 1.18], [6.08, 7.65, 4.39], [7.18, 1.66, 0.46], [11.14, 3.66, 9.06], [8.04, 1.08, 5.45], [0.61, 3.87, 6.3], [4.75, 2.69, 0.36], [11.21, 1.05, 9.26], [2.82, 4.62, 10.71], [6.68, 4.53, 2.52], [4.92, 10.6, 7.73], [0.64, 10.44, 1.8], [0.43, 5.48, 0.84], [1.13, 8.02, 1.11], [10.47, 10.46, 10.98], [4.45, 8.85, 5.97], [7.04, 9.58, 6.38], [0.61, 2.48, 0.0], [9.51, 5.19, 7.47], [0.37, 9.83, 8.67], [2.71, 1.9, 4.13], [9.02, 3.26, 2.14], [7.71, 4.32, 0.16], [5.47, 0.63, 2.03], [9.83, 10.6, 6.71], [6.04, 6.9, 10.6], [1.37, 6.71, 9.98], [5.29, 10.05, 3.78], [4.95, 0.2, 10.85], [2.39, 3.65, 2.16], [9.41, 2.35, 10.66], [8.03, 6.73, 5.94], [4.19, 1.21, 6.02], [9.99, 11.29, 3.6], [1.68, 11.0, 10.73], [2.32, 1.09, 1.63], [7.1, 2.89, 9.46], [10.44, 7.74, 11.15], [3.24, 3.78, 5.96], [7.61, 10.8, 2.81], [7.41, 0.59, 8.03], [3.83, 6.56, 9.09], [5.72, 8.1, 8.15], [8.88, 5.94, 2.0], [0.37, 2.32, 3.2], [0.78, 8.58, 6.23], [9.48, 9.23, 1.9], [10.63, 6.48, 5.49], [1.93, 6.17, 6.0], [8.4, 3.67, 4.84], [3.5, 8.11, 3.55], [5.03, 1.83, 8.38], [8.78, 9.0, 4.39], [1.02, 7.17, 3.74], [5.19, 3.02, 4.39], [2.24, 4.78, 8.18], [2.71, 0.5, 8.17], [3.03, 6.19, 1.6], [7.0, 2.98, 6.93], [9.75, 7.86, 7.58], [3.25, 9.96, 1.23], [4.25, 8.86, 10.12], [9.71, 2.45, 6.85]], "Si": [[4.15, 0.73, 7.56], [1.92, 2.25, 2.74], [1.97, 10.91, 1.08], [6.07, 10.48, 2.43], [0.46, 6.9, 0.06], [2.53, 5.66, 9.5], [6.66, 2.0, 8.2], [4.76, 8.62, 4.34], [5.05, 7.56, 9.57], [8.32, 2.6, 6.02], [0.8, 7.19, 5.34], [2.01, 4.64, 6.57], [9.47, 6.56, 6.69], [10.95, 2.47, 10.08], [3.88, 2.51, 5.08], [7.88, 2.83, 10.85], [0.21, 10.91, 9.88], [5.54, 1.34, 0.52], [8.12, 4.55, 1.78], [5.58, 9.3, 7.08], [9.06, 10.06, 3.23]], "Sr": [[10.32, 1.22, 1.53], [2.84, 2.02, 10.26], [6.37, 5.07, 4.91], [8.1, 7.66, 0.5], [10.65, 4.76, 3.37], [2.61, 9.27, 8.19], [5.11, 5.03, 0.73], [11.2, 1.02, 5.33], [7.14, 2.06, 3.3]]}}, "density": {"method": "The volume that VASP's r²SCAN+rVV10 gave after the learned potential's quench.", "known_error": "It was 4% from the measured density (root mean square) in 45 oxide glasses and dense films.", "g_per_cm3": 2.98}, "thermal_conductivity": {"method": "Calculated by the harmonic theory of Allen and Feldman, in r²SCAN+rVV10 without spin, by our plane-wave PAW DFT code. That relaxed the cell's atoms again at its volume, to 0.003 eV/Å, and found its force constants by perturbation theory, at 500 eV and Γ. They were interpolated to 4×4×4 wavevectors, with the long-ranged forces of the Born charges. A mode's diffusivity sums its couplings to the others by the heat flux, and we gave that sum's delta function a Gaussian's standard deviation of 1.3 meV, which is four spacings of the lower half of the modes. The modes have Bose–Einstein statistics, and the structure is frozen at every temperature. Anharmonicity, the long free paths of sound waves, any electrons' heat and a film's interfaces are left out.", "known_error": "It usually reads low, and it failed its check on films. For about 55 bulk oxide glasses at room temperature, it gave a median 0.8 of the measured value, and 0.65 to 1.1 for eight in ten. About a quarter of those were measured as diffusivities, which we multiplied by our own heat capacities. For 19 oxide and nitride films the median was 0.8 too, but that range was 0.5 to 1.6, and it predicted the changes between one laboratory's films no better than assuming none. In–Zn and In–Ga–Zn oxides read 0.45 to 0.75, and no oxide of Hf or Zr could be checked. Other temperatures are nearly unchecked, and the cold values can be much lower still, as Si₃N₄'s was at 100 K.", "at_300_k_w_per_m_k": 0.744, "along_x_y_and_z_at_300_k_w_per_m_k": [0.735, 0.7, 0.796], "by_temperature_w_per_m_k": {"100 K": 0.391, "150 K": 0.529, "200 K": 0.624, "250 K": 0.692, "300 K": 0.744, "400 K": 0.814, "500 K": 0.858, "600 K": 0.887}}, "dielectric_response": {"method": "Perturbation theory in r²SCAN+rVV10 by our DFT code, on a shifted 2×2×2 mesh, with the ions' part from the harmonic modes at Γ. One soft mode can dominate that part in a cell.", "known_error": "These weren't themselves checked against measurements. In 356 oxide cells both constants were a median 2% above those of a method in VASP, whose static constant erred by about 25% against measured oxides. That one was 1.6 to 1.8 times too high for five of nine films with much La or Zr, and only 0.4 to 0.6 of the four highest measured constants, those of Nb₂O₅, SrTa₂O₆, LaLuO₃ and a bismuth borate.", "electronic_dielectric_constant": 2.45, "static_dielectric_constant": 6.61, "mean_born_charges_e": {"Al": 2.64, "O": -1.71, "Si": 3.08, "Sr": 2.41}}, "run_times": ["r²SCAN+rVV10 relaxation, perturbation theory with a field and Allen–Feldman sums in our DFT code (101 atoms): 442 s on 16 vCPUs (AMD EPYC)."]}